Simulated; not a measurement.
{"formula": "Na2MnSnS4", "space_group": "C2", "property": "band gap", "method": {"name": "HSE06, without phonons or spin–orbit coupling, but for the values that name the coupling", "program": "dft", "known_error": "In our tests on eight chalcogenides of divalent manganese, HSE06 missed the measured gap by 0.3 eV on average, and was about 1 eV too narrow in the one oxide."}, "notes": ["Whether the gap is direct is judged in the zone of the magnetic cell, which is twice as large as the crystal's primitive cell and folds its bands.", "That is with the moments along c, and is only an estimate, since a magnet's band edges may be other states in the two methods.", "The remaining notes are on the crystal's structure and ground state.", "r²SCAN+rVV10 can choose the wrong magnetic order, or give one to a crystal that really has none."], "caution": "The crystal's structure or ground state is in some doubt; see the notes after the results.", "values": {"band_gap_eV": 2.47, "gap_type": "direct", "least_direct_gap_eV": 2.47, "band_gap_with_spin_orbit_eV": 2.47}, "measured": ["Measured on NaSn0.5Mn0.5S2 (alloy, trigonal, R-3m): band gap 0.7 eV."], "structure": {"cell": {"a": 8.5, "b": 8.515, "c": 6.593, "beta": 130.07}, "sites": [["Na", "2a", 0, 0, 0], ["Na", "2b", 0, 0.2313, 0.5], ["Mn", "2a", 0, 0.4487, 0], ["Sn", "2b", 0, 0.6831, 0.5], ["S", "4c", 0.2105, 0.5204, 0.4603], ["S", "4c", 0.2328, 0.7929, 0.939]], "relaxed_in": "r²SCAN+rVV10", "starting_structure": "a calculated one, made by putting other elements into a structure from the Materials Project or the Crystallography Open Database and relaxing it with the learned potential PET-OMat"}, "ground_state": {"method": "r²SCAN+rVV10", "program": "dft", "energy_above_hull_meV_per_atom": 44, "band_gap_eV": 1.59, "band_gap_with_spin_orbit_eV": 1.59, "magnetic_order": "antiferromagnetic"}, "notes_on_the_results": {"notes": ["Spin–orbit coupling doesn't change the gap in r²SCAN+rVV10 on this structure, and so is taken not to change HSE06's.", "The remaining notes are on the crystal's structure and ground state.", "The crystal's relaxation moved far from the starting structure."]}, "run_times": {"this_property": ["HSE06 single point with band energies (16 atoms, 24 k-points, bands at 9 k-points, spin-polarised): 56 s on 16 vCPUs (Intel Xeon)."]}}